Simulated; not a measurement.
{"formula": "Sr3Al2Bi4", "space_group": "C2/c", "property": "band gap", "method": {"name": "HSE06, without phonons or spin–orbit coupling, but for the values that name the coupling", "program": "dft", "known_error": "In our tests on 56 compounds of Tl, Pb or Bi, HSE06 without spin–orbit coupling missed the measured gap by 0.5 eV on average, and was usually too wide."}, "notes": ["The change that spin–orbit coupling makes to the gap is from HSE06 made self-consistent with it.", "The gap with the coupling is the one to compare with measurement.", "In our tests on 16 gaps under 4 eV, HSE06 with the coupling was 0.2 eV narrower than measured on average, and it can be 1 eV narrower in an ionic crystal.", "The remaining notes are on the crystal's structure and ground state.", "The ground state's two gaps alone don't show whether spin–orbit coupling has inverted the bands."], "caution": "Some of these results are doubtful; see the notes after them.", "values": {"band_gap_eV": 0.63, "gap_type": "direct", "valence_top_at": "Γ", "conduction_bottom_at": "Γ", "least_direct_gap_eV": 0.63, "band_gap_with_spin_orbit_eV": 0.17, "least_direct_gap_with_spin_orbit_eV": 0.17}, "structure": {"cell": {"a": 14.705, "b": 11.455, "c": 7.319, "beta": 91.61}, "sites": [["Sr", "4e", 0, 0.1002, 0.25], ["Sr", "8f", 0.1235, 0.375, 0.9766], ["Al", "8f", 0.2059, 0.1229, 0.5804], ["Bi", "8f", 0.1111, 0.3278, 0.4783], ["Bi", "8f", 0.1542, 0.0889, 0.9329]], "relaxed_in": "r²SCAN+rVV10", "starting_structure": "a calculated one from the Alexandria database"}, "ground_state": {"method": "r²SCAN+rVV10", "program": "dft", "energy_above_hull_meV_per_atom": 13, "band_gap_eV": 0.53, "band_gap_with_spin_orbit_eV": 0.12, "magnetic_order": "none"}, "notes_on_the_results": {"notes": ["In so narrow a gap the coupling may have inverted the bands, which this calculation doesn't check."]}, "run_times": {"this_property": ["HSE06 single point with band energies, 2 runs (18 atoms): 32 s (18 k-points, bands at 5 k-points) and 39 s (36 k-points, bands at 4 k-points) on 32 vCPUs (AMD EPYC).", "HSE06 single point with band energies (18 atoms, 9 k-points, bands at 6 k-points): 27 s on 16 vCPUs (AMD EPYC).", "HSE06+SOC single point with band energies, 3 runs (18 atoms, 18 k-points): from 2.1 min (bands at 1 k-point) to 3.0 min (bands at 5 k-points) on 32 vCPUs (AMD EPYC), summing to 8.0 min.", "Together these used 5.0 vCPU-hours."]}}